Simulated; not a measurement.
{"formula": "In3Ga2Sn3", "space_group": "P-1", "property": "plasma frequency and Fermi velocity", "method": {"name": "r²SCAN", "program": "The DFT code and BoltzTraP2 26.3.1", "known_error": "In our tests on 28 metals, its plasma frequencies missed the measured ones by 13% in the median and were mostly too high, most of all in the magnets Fe and FeSn, at 1.7 and 2.6 times the measured."}, "notes": ["BoltzTraP2 interpolated the bands from 4322 irreducible k-points. The sums over the Fermi surface are at 300 K, without spin–orbit coupling. The plasma frequency is Drude's, unscreened. All electrons are taken to have one mean free path λ, which isn't calculated. Correlations that make electrons heavier are left out.", "The remaining notes are on the crystal's structure and ground state.", "r²SCAN puts grey tin, the reference for Sn, about 0.1 eV per atom too far below white tin, the metal (against the real difference in Mehl et al., arXiv:2010.07168). So a metal's formation energy can be about 0.1 eV too high for each Sn atom, as our fit to measured intermetallics also finds, with a wide scatter. That changes its energy above the hull only where elemental Sn is a competing phase."], "caution": "The crystal's structure or ground state is in some doubt; see the notes after the results.", "structure": {"cell": {"a": 4.257, "b": 4.364, "c": 11.144, "alpha": 94.75, "beta": 93.49, "gamma": 93.84}, "sites": [["In", "1a", 0, 0, 0], ["In", "2i", 0.0915, 0.5868, 0.2277], ["Ga", "2i", 0.2141, 0.3033, 0.5043], ["Sn", "1e", 0.5, 0.5, 0], ["Sn", "2i", 0.3759, 0.8907, 0.6758]], "relaxed_in": "r²SCAN", "starting_structure": "a calculated one from the Alexandria database"}, "values": {"plasma_frequency_eV": 6.56, "rms_fermi_velocity_1e5_m_per_s": 10.0, "resistivity_times_mean_free_path_1e-16_ohm_m2": 12.3, "lowest_plasma_frequency_eV": 5.64, "highest_plasma_frequency_eV": 7.43, "resistivity_times_mean_free_path_along_best_axis_1e-16_ohm_m2": 10.1, "resistivity_times_mean_free_path_along_worst_axis_1e-16_ohm_m2": 15.5}, "ground_state": {"method": "r²SCAN", "program": "dft", "energy_above_hull_meV_per_atom": 118, "magnetic_order": "none"}, "notes_on_the_results": {"notes": ["The plasma frequency is 7.43 eV at 17° from [110], 6.48 at 27° from [1−10] and 5.64 at 9° from [1−11], with a root mean square of 6.56. On their own k-mesh, these sums have 0.42 states per eV and atom at the Fermi level.", "The resistivity times λ is 10.1 × 10⁻¹⁶ Ω m² at 15° from [110], 12.4 at 28° from [1−10] and 15.5 at 7° from [1−11], with a harmonic mean of 12.3.", "The remaining notes are on the crystal's structure and ground state.", "The crystal's relaxation moved far from the starting structure.", "Started from a learned potential's guess instead, DFT relaxes the crystal into another form, with space group P-1 and 24.95 Å³ per atom, which is 28 meV per atom lower, and which the energy above the hull doesn't count."]}, "run_times": {"this_property": ["r²SCAN single point with band energies, 8 runs (8 atoms, 240 k-points): from 11 s (bands at 320 k-points) to 73 s (bands at 2,161 k-points) on 16 vCPUs, summing to 4.1 min.", "BoltzTraP2, band interpolation and Boltzmann transport, 3 runs (8 atoms, 8 bands): from 12 s (194 irreducible k-points) to 19 s (1,498 irreducible k-points) on 4 vCPUs (AMD EPYC), summing to 48 s.", "BoltzTraP2, band interpolation and Boltzmann transport (8 atoms, 8 bands, 4,322 irreducible k-points): 49 s on 32 vCPUs (Intel Xeon).", "Together these used 95 vCPU-minutes."]}}